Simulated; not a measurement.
{"formula": "GaAlAsP", "space_group": "R3m", "property": "phonon spectrum", "method": {"name": "harmonic phonons by finite displacements in r²SCAN", "program": "The DFT code for the forces and phonopy 4.13 for the interpolation, with our own scripts for the force constants and sums", "known_error": "In our tests of r²SCAN on insulators without moments, the highest optical frequency at Γ, without any longitudinal shift, was typically 1.3% from the measured one (91 crystals) and the entropy at 298 K 1.2% (62), with nine in ten within about 6 and 4%, but one soft polar mode was 30% too low."}, "notes": ["The force constants are from frozen waves at 8 distinct wavevectors, on a superlattice that is at least 15 Å across.", "The LO–TO splitting is from Born charges and ε∞ found by perturbation theory with r²SCAN.", "The optical frequencies at Γ are without the shift of the longitudinal modes.", "The sums over the modes are given whether or not the crystal survives to each temperature, and leave out anharmonicity and thermal expansion.", "An instability between the calculated wavevectors could be missed, as could a weak one to a uniform strain.", "The Debye temperature is that of a Debye spectrum with the same mean frequency, and can lie far from the usual one, which rests on the sound waves.", "The dispersion's lines are in the reciprocal axes of the conventional cell, and run from Γ up to the wave that doubles the primitive cell. A point with * is interpolated, which is least sure for the lowest branches, and can make a real mode imaginary. At ζ = 0 the longitudinal modes have their shift for that direction.", "Wavevectors q are in the reciprocal axes of the conventional cell.", "The remaining notes are on the crystal's structure and ground state.", "The gap in r²SCAN is typically 20 to 30% too narrow, by our tests."], "values": {"has_imaginary_modes": false, "highest_frequency_cm-1": 455, "optical_frequencies_at_gamma_cm-1": [80, 80, 247, 284, 333, 333, 374, 374, 427], "highest_longitudinal_frequency_at_gamma_cm-1": 455, "frequencies_at_zone_boundary_cm-1": {"q = (0, 0, 3/2)": [65, 65, 66, 66, 137, 189, 311, 332, 332, 372, 372, 452], "q = (0, 1/2, 1)": [76, 80, 106, 116, 224, 243, 279, 329, 339, 364, 390, 422], "q = (1/2, 0, 1/2)": [98, 103, 115, 162, 198, 217, 273, 327, 342, 361, 376, 422]}, "dispersion_cm-1": {"(ζ, 0, 0)": {"ζ = 0": [0, 0, 0, 80, 81, 247, 284, 333, 341, 374, 405, 427], "ζ = 3/8*": [85, 95, 108, 149, 188, 233, 263, 328, 345, 362, 385, 419], "ζ = 3/4": [88, 89, 94, 133, 158, 207, 274, 328, 349, 363, 380, 433], "ζ = 9/8*": [54, 79, 85, 99, 118, 208, 291, 331, 342, 370, 379, 443], "ζ = 3/2": [76, 80, 106, 116, 224, 243, 279, 329, 339, 364, 390, 422]}, "(ζ, ζ, 0)": {"ζ = 0": [0, 0, 0, 80, 81, 247, 284, 333, 341, 374, 405, 427], "ζ = 1/6*": [70, 100, 117, 142, 148, 236, 254, 329, 347, 368, 387, 418], "ζ = 1/4": [92, 122, 137, 154, 185, 229, 258, 320, 347, 366, 372, 417], "ζ = 1/3*": [98, 124, 140, 148, 200, 230, 261, 313, 346, 366, 370, 417], "ζ = 1/2": [76, 80, 106, 116, 224, 243, 279, 329, 339, 364, 390, 422]}, "(0, 0, ζ)": {"ζ = 0": [0, 0, 0, 80, 80, 257, 285, 333, 333, 374, 374, 455], "ζ = 3/8*": [19, 19, 43, 80, 80, 247, 292, 333, 333, 374, 374, 455], "ζ = 3/4*": [37, 37, 79, 79, 83, 226, 302, 332, 332, 373, 373, 454], "ζ = 9/8*": [53, 53, 74, 74, 119, 203, 308, 332, 332, 372, 372, 452], "ζ = 3/2": [65, 65, 66, 66, 137, 189, 311, 332, 332, 372, 372, 452]}}, "density_of_states": {"bin_width_cm-1": 25, "percent_of_modes": [0, 1, 2, 11, 12, 7, 3, 3, 5, 5, 7, 2, 3, 14, 10, 6, 6, 2, 0]}, "mean_frequency_cm-1": 245, "mean_frequency_by_element_cm-1": {"Ga": 171, "Al": 318, "As": 185, "P": 304}, "debye_temperature_of_the_mean_frequency_K": 469, "widest_gap_cm-1": 12, "branch_groups": [{"branches": 9, "range_cm-1": [0, 350], "kinetic_energy_percent": {"Ga": 33, "As": 29, "P": 26, "Al": 12}}, {"branches": 2, "range_cm-1": [361, 405], "kinetic_energy_percent": {"Al": 71, "As": 17, "P": 11}}, {"branches": 1, "range_cm-1": [417, 455], "kinetic_energy_percent": {"Al": 53, "P": 45}}], "zero_point_energy_meV_per_atom": 45.5, "vibrational_free_energy_meV_per_atom": {"50 K": 45, "100 K": 43, "200 K": 29, "298 K": 7, "600 K": -103, "1000 K": -307}, "vibrational_entropy_J_per_K_mol_atoms": {"50 K": 2.1, "100 K": 7.5, "200 K": 18.0, "298 K": 26.2, "600 K": 42.4, "1000 K": 54.9}, "isochoric_heat_capacity_J_per_K_mol_atoms": {"50 K": 4.7, "100 K": 11.2, "200 K": 18.9, "298 K": 21.8, "600 K": 24.1, "1000 K": 24.6}, "isochoric_specific_heat_at_298_K_J_per_g_K": 0.431, "mean_on_site_force_constant_N_per_m": {"Ga": 151, "Al": 180, "As": 192, "P": 186}, "rms_displacement_along_one_axis_at_298_K_Å": {"Ga": 0.087, "Al": 0.088, "As": 0.082, "P": 0.081}, "rms_displacement_along_one_axis_at_0_K_Å": {"Ga": 0.043, "Al": 0.051, "As": 0.04, "P": 0.047}, "rms_displacement_by_axis_at_298_K_Å": {"Ga": {"c": 0.088, "perpendicular to c": 0.086}, "Al": {"c": 0.086, "perpendicular to c": 0.088}, "As": {"c": 0.082, "perpendicular to c": 0.083}, "P": {"c": 0.08, "perpendicular to c": 0.081}}}, "structure": {"cell": {"a": 3.937, "c": 19.294}, "sites": [["Ga", "3a", 0, 0, 0], ["Al", "3a", 0, 0, 0.4957], ["As", "3a", 0, 0, 0.8729], ["P", "3a", 0, 0, 0.3728]], "relaxed_in": "r²SCAN", "starting_structure": "a calculated one from the Alexandria database"}, "ground_state": {"method": "r²SCAN", "program": "dft", "energy_above_hull_meV_per_atom": 32, "magnetic_order": "none"}, "notes_on_the_results": {"notes": ["The zone's boundary is listed only where a wave doubles the cell. The softest mode there has 61% of its kinetic energy on Ga and 24% on P, and moves the atoms mostly perpendicular to c."]}, "run_times": {"this_property": ["r²SCAN single point, 29 runs: from 8 s (4 atoms, 256 k-points) to 29 s (8 atoms, 128 k-points) on 4 vCPUs (AMD EPYC), summing to 8.8 min.", "r²SCAN single point, 29 runs (16 atoms, 64 k-points): 10 to 22 s each on 16 vCPUs (AMD EPYC), summing to 6.9 min.", "r²SCAN DFPT permittivity and Born charges with their ground state (4 atoms, 196 k-points, 784-point k-mesh for the density and further k-points of its own for the field's response): 27 s on 4 vCPUs (AMD EPYC 9R45).", "phonopy, phonon spectrum and thermal properties from given force constants (4 atoms): 2 s on 4 vCPUs (AMD EPYC).", "phonopy, phonon density of states from given force constants (4 atoms): 1 s on 4 vCPUs (AMD EPYC).", "phonopy, phonon dispersion from given force constants (4 atoms): 1 s on 4 vCPUs (AMD EPYC).", "Together these used 2.5 vCPU-hours."]}}